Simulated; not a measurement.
{"formula": "FeCo4Pt5", "space_group": "Pmmm", "property": "orbital make-up of the electronic states", "method": {"name": "r²SCAN, with Löwdin's projections of the states", "program": "our DFT code", "known_error": "In our tests on 61 crystals, our DFT code and VASP agreed within 0.05 eV on a centre and 1 point on a share nine times in ten, but another choice of orbitals often changes a share by 10 to 60% of itself, and typically moves a centre by 0.1 eV, or by 0.3 for an early metal's d and 0.7 for a metal's p."}, "notes": ["Our DFT code projects the states on free atoms' orbitals, made orthogonal by Löwdin's method, and our own script averages over energy, so counts and shares are approximate.", "A shell's centre is the mean energy of the middle 80% of its filled states, over all its element's atoms, and its marks are the means around their 10% and 90% points. Its count includes its share of the bonds, so a formally empty shell has one too.", "Energies are from the Fermi level, and states are counted down to −12 eV. A shell may have gaps between its marks, so its centre is a mean and needn't be a level. Weight in a distant band can pull a mark far out, and the centre too.", "Densities of states are of both spins, and are converged to about 5%, except beside narrow peaks and in dips. Those at the Fermi level are averaged over about 0.1 eV, so beside a steep edge they take in its tail.", "The rest of the states lies in shells that aren't named, such as most elements' outer s, or in no orbital, as between the atoms. Most metals' empty p shells aren't projected on, so their neighbours' counts and shares take in part of that weight.", "These states are calculated without spin–orbit coupling, which would split Pt 5d.", "The remaining notes are on the crystal's structure and ground state.", "r²SCAN puts the magnetic metals Cr, Fe and Co too low in energy beside many of their compounds, so one that has been made can seem unstable, most of all where that element is among its competing phases.", "r²SCAN can give a metal moments that are too large, or that the real one lacks, and can choose the wrong order."], "values": {"filled_shells": {"Fe 3d": {"electrons_per_atom": 6.5, "centre_eV": -3.54, "lower_mark_eV": -5.8, "upper_mark_eV": -1.0}, "Co 3d": {"electrons_per_atom": 7.6, "centre_eV": -2.72, "lower_mark_eV": -5.1, "upper_mark_eV": -0.6}, "Pt 5d": {"electrons_per_atom": 9.0, "centre_eV": -3.81, "lower_mark_eV": -6.2, "upper_mark_eV": -1.3}}, "states_at_the_fermi_level_per_eV_per_atom": 0.64, "mean_states_per_eV_per_atom_in_ranges_from_the_fermi_level": {"−1.5 to 0 eV": 1.12, "−0.3 to 0 eV": 0.77, "0 to 0.3 eV": 0.67, "0 to 1.5 eV": 0.9}, "shares_at_the_fermi_level_percent": {"Co 3d": 56, "Pt 5d": 21, "Fe 3d": 9, "the rest": 14}, "states_at_the_fermi_level_per_eV_per_atom_of_its_element": {"Fe 3d": 0.57, "Co 3d": 0.9, "Pt 5d": 0.26}}, "structure": {"cell": {"a": 2.689, "b": 3.722, "c": 13.463}, "sites": [["Fe", "1a", 0, 0, 0], ["Co", "2q", 0, 0, 0.2033], ["Co", "2q", 0, 0, 0.4024], ["Pt", "1h", 0.5, 0.5, 0.5], ["Pt", "2t", 0.5, 0.5, 0.1017], ["Pt", "2t", 0.5, 0.5, 0.3009]], "relaxed_in": "r²SCAN", "starting_structure": "a calculated one from the Alexandria database"}, "ground_state": {"method": "r²SCAN", "program": "our DFT code", "energy_above_hull_meV_per_atom": 19, "magnetic_order": "ferromagnetic"}, "notes_on_the_results": {"notes": ["Within 1.5 eV of the Fermi level the density of states, per eV and atom and averaged over about 0.1 eV, is highest (1.67) at −1.30 eV. Within 1.5 eV of the Fermi level it is lowest (0.63) at +0.05 eV."]}, "run_times": {"this_property": ["Our DFT code, r²SCAN single point with density of states (10 atoms, 390 k-points, 2,160-point k-mesh for the density of states, spin-polarised): 2.5 min on 16 vCPUs (Intel Xeon)."]}}